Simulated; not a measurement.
{"formula": "SrBi3CuS6", "space_group": "Pmc2_1", "property": "dielectric response", "method": {"name": "r²SCAN perturbation theory, at 0 K", "program": "dft", "known_error": "In our tests of r²SCAN on salts of Pb or Bi, without spin–orbit coupling, the static permittivity was typically 17% from the measured one and up to 68% (12 crystals), and the electronic permittivity was typically 26% too low where it was over 10 (6 crystals)."}, "notes": ["r²SCAN can greatly overstate the polar distortion of a salt of Pb or Bi, and the frequencies and the static permittivity may then be well off.", "Our six compounds of Cu had electronic permittivities 15 to 38% too high.", "The indices and the reflectance, at normal incidence, hold well below the gap and above the vibrations, and the polarisability is by Clausius and Mossotti's relation. A single permittivity is a mean over directions, and the single index and the reflectance follow from the mean electronic permittivity. The principal indices are listed lowest first, and the birefringence is their spread.", "Tensors have x along a and y in the plane of a and b, and a Born tensor is that of the atom at its site's listed position, with a row for each direction of the field. An element's sites are numbered in the structure's order.", "The listed frequencies are harmonic, at Γ and transverse, with each degenerate set given once. Stability away from Γ wasn't calculated.", "The static permittivity is for a cell that keeps its shape, so it leaves out any part from a piezoelectric strain.", "The remaining notes are on the crystal's structure and ground state.", "The ground state's two gaps alone don't show whether spin–orbit coupling has inverted the bands.", "r²SCAN puts Cu's and Ag's filled d levels too high, so such a compound's gap is typically 0.6 to 1.1 eV too narrow, and can close.", "With spin–orbit coupling a gap in r²SCAN is usually too narrow, unless the bands are inverted, so it needn't be nearer the real one than the gap without."], "caution": "Some of these results are doubtful; see the notes after them.", "values": {"static_permittivity": 76.3, "electronic_permittivity": 10.4, "ionic_permittivity": 65.9, "refractive_index": 3.22, "principal_refractive_indices": [2.906, 3.369, 3.372], "birefringence": 0.466, "reflectance_below_the_gap": 0.277, "electronic_polarisability_Å3_per_formula_unit": 47.7, "static_permittivity_tensor": [[141, 0, 0], [0, 71.8, 0], [0, 0, 16.6]], "electronic_permittivity_tensor": [[11.4, 0, 0], [0, 11.4, 0], [0, 0, 8.45]], "born_charges_e": [{"site": "Sr", "mean": 2.85, "tensor": [[2.54, 0, 0], [0, 3.06, -0.09], [0, -0.35, 2.94]]}, {"site": "Bi1", "mean": 4.92, "tensor": [[5.64, 0, 0], [0, 6.15, 1.43], [0, 0.99, 2.97]]}, {"site": "Bi2", "mean": 5.02, "tensor": [[6.91, 0, 0], [0, 5.41, -0.17], [0, -0.41, 2.74]]}, {"site": "Bi3", "mean": 5.12, "tensor": [[5.83, 0, 0], [0, 5.64, -0.42], [0, -0.34, 3.88]]}, {"site": "Cu", "mean": 0.6, "tensor": [[0.98, 0, 0], [0, 0.05, -0.1], [0, 0.07, 0.76]]}, {"site": "S1", "mean": -3.16, "tensor": [[-3.41, 0, 0], [0, -3.72, 1.3], [0, 0.21, -2.37]]}, {"site": "S2", "mean": -3.26, "tensor": [[-4.09, 0, 0], [0, -3.54, 0.54], [0, 0.21, -2.16]]}, {"site": "S3", "mean": -3.72, "tensor": [[-4.83, 0, 0], [0, -4.15, -1.47], [0, -0.91, -2.19]]}, {"site": "S4", "mean": -2.79, "tensor": [[-3.08, 0, 0], [0, -3.2, 0.11], [0, -0.07, -2.11]]}, {"site": "S5", "mean": -3.23, "tensor": [[-4.32, 0, 0], [0, -3.38, 0.29], [0, -0.06, -1.98]]}, {"site": "S6", "mean": -2.33, "tensor": [[-2.18, 0, 0], [0, -2.33, 0.61], [0, 0.94, -2.49]]}], "infrared_active_frequencies_cm-1": [32, 34, 36, 42, 48, 51, 55, 57, 61, 62, 70, 72, 80, 82, 83, 91, 95, 99, 104, 108, 109, 117, 128, 129, 132, 164, 172, 184, 189, 193, 195, 198, 208, 210, 216, 219, 222, 222, 236, 237, 240, 253, 253, 253, 267, 269, 272, 273, 276, 280, 281, 299], "permittivity_that_each_adds": [0.33, 19.6, 1.32, 0.04, 0.02, 3.94, 0.0, 0.08, 9.37, 0.03, 2.52, 0.05, 7.48, 0.24, 0.56, 4.44, 0.49, 0.1, 0.06, 5.41, 2.96, 1.8, 1.22, 0.0, 0.22, 0.84, 0.63, 0.41, 0.01, 0.24, 0.18, 0.0, 0.26, 0.04, 0.58, 0.04, 0.01, 0.04, 0.04, 0.0, 0.03, 0.05, 0.02, 0.01, 0.0, 0.01, 0.08, 0.01, 0.01, 0.01, 0.06, 0.0], "other_optical_frequencies_cm-1": [25, 40, 44, 65, 98, 106, 162, 191, 209, 224, 253], "highest_polar_longitudinal_frequency_cm-1": 300}, "structure": {"cell": {"a": 4.016, "b": 11.135, "c": 11.792}, "sites": [["Sr", "2a", 0, 0.2476, 0], ["Bi", "2a", 0, 0.0758, 0.2981], ["Bi", "2b", 0.5, 0.2147, 0.6665], ["Bi", "2b", 0.5, 0.4356, 0.3346], ["Cu", "2a", 0, 0.4626, 0.5873], ["S", "2a", 0, 0.0534, 0.6059], ["S", "2a", 0, 0.3112, 0.4352], ["S", "2a", 0, 0.3741, 0.7634], ["S", "2b", 0.5, 0.1068, 0.8624], ["S", "2b", 0.5, 0.2014, 0.1964], ["S", "2b", 0.5, 0.4474, 0.031]], "relaxed_in": "r²SCAN", "starting_structure": "a guess, made by putting other elements into another crystal's structure, and relaxing or resizing it with learned potentials"}, "ground_state": {"method": "r²SCAN", "program": "dft", "energy_above_hull_meV_per_atom": 2, "magnetic_order": "none"}, "notes_on_the_results": {"notes": ["The least direct gap is only 0.86 eV in r²SCAN, whose gaps are usually too narrow, and spin–orbit coupling is left out, so the electronic permittivity and the figures that follow from it may be far off.", "Of the 65.9 that the ions add to the mean permittivity, 19.6 comes from the vibration at 34 cm⁻¹ (kinetic energy 88% Bi), 9.37 from that at 61 cm⁻¹ (42% Bi, 21% Sr, 19% Cu and 18% S) and 7.48 from that at 80 cm⁻¹ (55% Cu and 35% S). The lowest vibration that adds 0.1 or more is at 32 cm⁻¹ (90% Bi), and adds 0.33. The polar vibrations' mean frequency, weighted by what each adds and taken over inverse squares, is 51 cm⁻¹.", "The lowest optical vibration's kinetic energy is 90% Bi, and the highest one's 92% S.", "Spin–orbit coupling more than halves the gap in r²SCAN, so these values, which leave it out, may be far off."]}, "run_times": {"this_property": ["r²SCAN DFPT Γ-point phonons, permittivity and Born charges with their ground state (22 atoms, 60 k-points, 350-point k-mesh for the density and further k-points of its own for the field's response): 4.7 min on 16 vCPUs (AMD EPYC).", "r²SCAN DFPT Γ-point phonons with their ground state (22 atoms, 162 k-points): 7.6 min on 16 vCPUs (Intel Xeon).", "Together these used 3.3 vCPU-hours."]}}